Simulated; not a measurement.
{"formula": "GdYCr2O8", "space_group": "I-4m2", "property": "relaxed structure and formation energy", "method": {"name": "r²SCAN+U (U = 1 eV on Cr)", "program": "dft", "known_error": "On oxides and halides with a U in our tests, it missed measured formation enthalpies by 0.03 eV per atom and volumes by 1% on average. Its competing phases and elements may have used any of our builds. Put on one zero, their energies agreed within 0.13 meV per atom in nine of ten, but about one magnetic run in fifty ended in another state."}, "notes": ["A learned potential took the relaxation's first steps, and DFT finished it. No distortion of lower symmetry was looked for, except any that an order of spins or orbitals brings, so the crystal may be unstable against one.", "The hull is built from a list of measured and predicted phases of these elements, in the same method. Most of those were relaxed by a learned potential and then loosely by DFT, which in a few left the potential's cell as it was.", "The energies of the metals with a U, and of O₂, F₂ and Cl₂, each have a shift that is fitted to measured formation enthalpies.", "A label such as Cr1 counts that element's sites, in the structure's order.", "Our list of phases has no other structure of this formula, so none was compared.", "In our tests on oxides, the gap in r²SCAN with a U missed measured ones by 0.5 eV on average, and was about as often too wide as too narrow.", "r²SCAN+U can choose the wrong magnetic order, or give one to a crystal that really has none."], "caution": "Some of these results are doubtful; see the notes after them.", "values": {"formation_energy_eV_per_atom": -2.766, "energy_above_hull_meV_per_atom": 4, "band_gap_eV": 0.34, "gap_is_direct": true, "least_direct_gap_eV": 0.34, "density_g_per_cm3": 4.95, "volume_Å3_per_atom": 13.38, "magnetic_order": "ferromagnetic", "kind_of_order_is_decided_in_this_method": true, "net_moment_μB_per_formula_unit": 9.0, "dimensions_of_bonding": 3, "is_polar": false, "nearest_neighbours_Å": {"Cr–O": 1.69, "Y–O": 2.31, "Gd–O": 2.34}, "neighbours": {"Gd": "8 O (4 at 2.34 and 4 at 2.45 Å)", "Y": "8 O (4 at 2.31 and 4 at 2.41 Å) [distorted YO₈ triangular dodecahedron]", "Cr1": "4 O at 1.70 Å [CrO₄ tetrahedron, angles 102 to 114°]", "Cr2": "4 O at 1.69 Å [CrO₄ tetrahedron, angles 99 to 115°]", "O1": "1 Cr at 1.70 Å, 1 Y at 2.31 Å and 1 Gd at 2.45 Å", "O2": "1 Cr at 1.69 Å, 1 Gd at 2.34 Å and 1 Y at 2.41 Å"}, "shortest_distances_of_other_pairs_Å": {"Gd–Cr": 3.14, "Y–Cr": 3.14, "Gd–Y": 3.91, "Cr–Cr": 3.91}, "lowest_mixture_of_other_formulas": [{"formula": "GdCrO4", "space_group": "I4_1/amd", "share_of_atoms": 0.5, "formation_energy_eV_per_atom": -2.749, "structure_is_from": "the Materials Project"}, {"formula": "YCrO4", "space_group": "I4_1/amd", "share_of_atoms": 0.5, "formation_energy_eV_per_atom": -2.792, "structure_is_from": "the Materials Project"}], "energy_above_that_mixture_meV_per_atom": 4}, "structure": {"cell": {"a": 7.154, "c": 6.272}, "sites": [["Gd", "2a", 0, 0, 0], ["Y", "2c", 0, 0.5, 0.25], ["Cr", "2b", 0, 0, 0.5], ["Cr", "2d", 0, 0.5, 0.75], ["O", "8i", 0.184, 0, 0.6712], ["O", "8i", 0.32, 0, 0.0754]], "relaxed_in": "r²SCAN+U (U = 1 eV on Cr)", "before_relaxation": {"source": "a guess, made by putting other elements into another crystal's structure, and relaxing or resizing it with learned potentials", "space_group": "I-4m2", "cell": {"a": 7.154, "c": 6.272}, "sites": [["Gd", "2a", 0, 0, 0], ["Y", "2c", 0, 0.5, 0.25], ["Cr", "2b", 0, 0, 0.5], ["Cr", "2d", 0, 0.5, 0.75], ["O", "8i", 0.1831, 0, 0.6721], ["O", "8i", 0.3192, 0, 0.0745]]}}, "notes_on_the_results": {"notes": ["Through its 8 O, Gd shares edges with 4 Y and 2 Cr, and corners with 4 Cr. Through its 8 O, Y shares edges with 4 Gd and 2 Cr, and corners with 4 Cr. Through its 4 O, Cr1 shares edges with 2 Gd, and corners with 4 Y. Through its 4 O, Cr2 shares edges with 2 Y, and corners with 4 Gd.", "The formation energy is relative to ferromagnetic hcp Gd, hcp Y (ferromagnetic in r²SCAN, unlike the real metal; the moments lower that metal by about 40 meV per Y atom), Cr's fitted energy and O₂'s fitted energy.", "The relaxed crystal is itself among the listed phases, one built by analogy with a form of GdYV₂O₈.", "Occupations of the d shells' natural orbitals, out of 1 for each spin, with U = 1 eV on Cr: Cr1, majority 0.97, 0.49, 0.42, 0.39 × 2 and minority 0.36 × 3, 0.31, 0.25; Cr2, majority 0.93, 0.43 × 2, 0.40, 0.37 and minority 0.39 × 2, 0.35, 0.32, 0.27.", "The electrons with a U may settle in several states, and this is the lowest that a search found in this cell.", "The band gap is direct, at the zone-boundary point k = (1, 0, 0). Both edges of the gap belong to the majority spin. Here k is in the reciprocal axes of the conventional cell."]}, "run_times": {"relaxation_and_ground_state": ["The learned potential PET-OMat, first guess at the structure, which DFT may not use (12 atoms): 7 s on 4 vCPUs (Intel Xeon).", "r²SCAN+U single point, 20 runs (spin-polarised): from 15 s (12 atoms, 96 k-points, light settings) to 52 s (24 atoms, 48 k-points, light settings) on 4 vCPUs (Intel Xeon), summing to 8.6 min.", "r²SCAN+U single point, 8 runs (spin-polarised): from 11 s (24 atoms, 64 k-points, light settings) to 70 s (48 atoms, 64 k-points) on 16 vCPUs, summing to 4.3 min.", "r²SCAN+U search for the lowest filling of the orbitals, 2 runs (12 atoms, 3×3×3 k-mesh, spin-polarised, light settings): 23 s to 4.3 min each on 4 vCPUs (Intel Xeon).", "r²SCAN+U relaxation, 2 runs (12 atoms, spin-polarised): 16 s (5×5×5 k-mesh, 5 steps) and 18 s (256 k-points, 4 steps) on 16 vCPUs (Intel Xeon).", "r²SCAN+U single point with band energies (12 atoms, 256 k-points, bands at 95 k-points, spin-polarised): 16 s on 16 vCPUs (Intel Xeon).", "r²SCAN+U single point with band energies (12 atoms, 256 k-points, bands at 14 k-points, spin-polarised): 47 s on 4 vCPUs (Intel Xeon).", "Together these used 2.3 vCPU-hours."]}}